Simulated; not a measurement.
{"title": "The residual resistivity of Zr2Si (CuAl2 type) with vacancies on sites of Si, 6.2 for each 100 of all its sites, which is 19% of its Si sites", "composition, at.%": {"Zr": 71.1, "Si": 28.9}, "the perfect crystal": "Zr2Si (CuAl2 type), I4/mcm (140)", "series": ["The residual resistivity of Zr2Si (CuAl2 type) with vacancies on sites of Si", "The residual resistivity of Zr2Si (CuAl2 type) with defects, about 6 for each 100 of all the crystal's sites", "The residual resistivity of silicides with vacancies on sites of Si, about 6 for each 100 of all the crystal's sites"], "method": "The Kubo–Greenwood formula, summed by our own script on the levels and velocities of plane-wave PAW DFT in VASP 6.6.1, in r²SCAN, PBEsol and LDA, all on structures that PBEsol relaxed at 400 eV on 2×2×2 k-points. Each method has one self-consistent run on each cell, on 8 other inequivalent k-points, at 400 eV, with a Gaussian smearing of 0.1 eV and the PBE PAW datasets Si and Zr_sv. The runs have no spin, and no moments were tried. A periodic cell conducts perfectly by itself, so each one's conductivity, as a mean over directions, was summed with an added scattering rate η of 0.1 to 0.5 eV (a Lorentzian's half width), and fitted to 1/(ρ + aη) + cη. The result is the cells' mean ρ, and the extrapolation is our own. The atoms are at rest, so it leaves out phonons, as well as grain boundaries, surfaces, spin–orbit coupling and localisation beyond the cell.", "structures found by": "Three supercells of different shapes each had 140 Zr and 70 Si sites. In each, 13 random Si atoms were taken out. Each cell was shaken and relaxed on the learned potential PET-MAD, and PBEsol then relaxed its atoms and its cell. The disorder is frozen in, and wasn't annealed. We didn't calculate whether the crystal would hold so much, or would hold it in this form, so a real film may instead have other defects, clusters or a second phase.", "our tests": "We compared about 680 of our results with about 3 defects for each 100 sites, in PBEsol, with the dilute limit by another method and program, which they needn't match exactly. In hosts with ample carriers, about 530 defects with no spin gave a median of 0.99 times that limit, with four fifths between 0.78 and 1.22 times, and all between 0.3 and 2.5. Another 70 weak scatterers, whose limit is under 5 µΩ·cm, gave 0.8 to 2.3 times, and 34 that were run with spin 0.2 to 1.9. In semimetals and other hosts with few carriers, 46 gave 0.1 to 3.3 times. That leaves out the cases that we call unresolved and ten whose guests lay in another place, and no larger amount was compared. The functionals share these errors, so their spread is no bound on them.", "lab check": "This method narrowly passed its lab check on crystals. r²SCAN (or PBEsol, for three with moments) was off by a factor of 1.32 on average, where our limit for passing is 1.35, against the measured residual resistivities of 21 crystals with 2 to 26% of vacancies or solutes. It gave 0.6 to 1.3 times the measured value, but 3.5 times for one nitride whose perfect crystal is unstable. It put in the right order all ten pairs that differ only in amount, and whose measured values differ by over 20%. None had interstitials or exchanged atoms, and none was of NiAl, TiN, Ru, Mo, Rh or Ir.", "doubts": ["The perfect crystal should give zero, but gives 9.2 µΩ·cm in r²SCAN, 10 µΩ·cm in PBEsol and 10 µΩ·cm in LDA, as the fit can take low transitions between a crystal's own bands for scattering. This value may be too high by about as much."], "the methods' range, as % of their mean": 4, "each element's rough share of the states at the Fermi level within the atoms' spheres, in r²SCAN, %": {"Zr": 97, "Si": 3}, "the first cell": {"vectors, Å": [[-12.935, -6.465, 5.318], [-6.476, 12.944, -5.32], [-3.229, -9.697, -13.285]], "atoms, Å": [["Si", -19.45, -6.46, -9.3], ["Si", -16.16, -3.24, -11.95], ["Si", -16.17, -3.27, -9.32], ["Si", -12.88, 0.02, -14.59], ["Si", -16.21, -9.7, -6.71], ["Si", -12.94, -6.47, -6.56], ["Si", -9.7, -3.22, -11.87], ["Si", -9.7, -3.24, -9.33], ["Si", -9.68, -9.7, -6.64], ["Si", -16.15, 3.25, -9.31], ["Si", -6.43, -6.48, -9.24], ["Si", -6.44, -6.48, -6.73], ["Si", -19.45, 0.0, -9.32], ["Si", -19.44, -0.02, -6.66], ["Si", -16.19, -3.26, -6.66], ["Si", -16.2, -3.23, -3.99], ["Si", -12.93, 0.02, -9.25], ["Si", -12.94, 0.0, -6.65], ["Si", -9.73, 3.25, -9.24], ["Si", -12.95, -6.48, -4.0], ["Si", -12.94, -6.47, -1.34], ["Si", -9.7, -3.24, -6.63], ["Si", -9.68, -3.24, -3.97], ["Si", -6.46, -0.01, -9.24], ["Si", -6.47, 0.0, -6.65], ["Si", -12.92, 6.5, -6.56], ["Si", -3.24, -3.26, -6.59], ["Si", -3.24, -3.25, -3.99], ["Si", -6.48, 6.46, -9.4], ["Si", -16.17, 3.25, -6.67], ["Si", -16.18, 3.24, -3.97], ["Si", -16.19, -3.21, -1.33], ["Si", -3.26, 3.27, -3.98], ["Si", -12.94, 0.01, -3.99], ["Si", -12.94, 0.02, -1.31], ["Si", -9.69, 3.27, -6.65], ["Si", -9.68, 3.28, -3.95], ["Si", -12.94, -6.46, 1.32], ["Si", -12.94, -6.47, 3.94], ["Si", -9.68, -3.22, -1.32], ["Si", -9.69, -3.22, 1.34], ["Si", -6.46, 0.01, -3.99], ["Si", -6.46, 0.03, -1.29], ["Si", -9.69, 9.7, -6.72], ["Si", -16.19, 3.24, -1.4], ["Si", -12.91, 6.51, -4.0], ["Si", -12.91, 6.49, -1.3], ["Si", -12.95, 0.04, 1.32], ["Si", -16.18, -9.67, -9.28], ["Si", -9.68, 3.28, -1.38], ["Si", -6.47, 6.53, -4.0], ["Si", -12.93, -12.92, -9.29], ["Si", -12.95, -12.95, -6.64], ["Si", -9.67, -9.67, -11.94], ["Si", -9.68, -9.68, -9.31], ["Si", -3.26, 3.26, -1.38], ["Si", -9.71, 3.19, -14.65], ["Zr", -18.42, -2.25, -10.63], ["Zr", -17.23, -5.47, -10.63], ["Zr", -18.42, -4.29, -7.99], ["Zr", -17.25, -7.47, -7.99], ["Zr", -15.08, 1.04, -13.28], ["Zr", -13.91, -2.18, -13.25], ["Zr", -15.12, -1.02, -10.6], ["Zr", -13.94, -4.29, -10.64], ["Zr", -5.42, -8.69, -10.61], ["Zr", -10.73, 1.02, -15.98], ["Zr", -11.85, 2.2, -13.27], ["Zr", -10.71, -1.04, -13.26], ["Zr", -15.12, -5.47, -7.97], ["Zr", -13.96, -8.62, -7.98], ["Zr", -15.19, -7.53, -5.31], ["Zr", -14.03, -10.73, -5.35], ["Zr", -11.94, -2.18, -10.59], ["Zr", -10.77, -5.46, -10.61], ["Zr", -11.92, -4.3, -7.97], ["Zr", -10.76, -7.49, -7.96], ["Zr", -8.7, 1.02, -13.3], ["Zr", -7.52, -2.17, -13.23], ["Zr", -8.66, -0.98, -10.59], ["Zr", -7.45, -4.28, -10.61], ["Zr", -8.7, -5.45, -7.98], ["Zr", -7.45, -8.73, -7.99], ["Zr", -8.62, -7.48, -5.34], ["Zr", -13.92, 2.22, -10.61], ["Zr", -5.44, -2.2, -10.64], ["Zr", -4.29, -5.45, -10.65], ["Zr", -5.38, -4.24, -8.0], ["Zr", -10.7, 5.37, -13.29], ["Zr", -11.93, -8.71, -5.3], ["Zr", -17.19, 1.02, -10.63], ["Zr", -18.41, 2.22, -8.0], ["Zr", -17.21, -1.04, -8.01], ["Zr", -15.16, 1.02, -7.97], ["Zr", -13.96, -2.24, -7.97], ["Zr", -15.17, -1.03, -5.31], ["Zr", -13.97, -4.25, -5.3], ["Zr", -11.9, 4.28, -10.62], ["Zr", -10.73, 1.03, -10.58], ["Zr", -11.94, 2.25, -7.93], ["Zr", -10.71, -1.03, -7.96], ["Zr", -2.25, -5.44, -7.99], ["Zr", -7.54, 4.22, -13.32], ["Zr", -8.73, 5.4, -10.65], ["Zr", -7.54, 2.19, -10.56], ["Zr", -11.91, -2.22, -5.3], ["Zr", -10.7, -5.46, -5.29], ["Zr", -11.91, -4.25, -2.65], ["Zr", -10.7, -7.47, -2.66], ["Zr", -8.69, 1.03, -7.95], ["Zr", -7.49, -2.25, -7.95], ["Zr", -8.68, -1.01, -5.3], ["Zr", -7.47, -4.31, -5.33], ["Zr", -18.43, -2.26, -5.35], ["Zr", -17.23, -5.47, -5.31], ["Zr", -5.47, 2.24, -7.97], ["Zr", -4.25, -1.08, -7.95], ["Zr", -5.48, -2.23, -5.3], ["Zr", -4.29, -5.49, -5.3], ["Zr", -5.45, -4.29, -2.64], ["Zr", -10.76, 5.49, -7.94], ["Zr", -15.18, -5.46, -2.66], ["Zr", -14.0, -8.7, -2.65], ["Zr", -2.22, -1.02, -5.32], ["Zr", -20.43, 2.21, -5.34], ["Zr", -18.39, 4.26, -5.34], ["Zr", -17.19, 1.02, -5.36], ["Zr", -18.41, 2.16, -2.68], ["Zr", -17.26, -1.0, -2.68], ["Zr", -8.62, -5.45, -2.63], ["Zr", -13.94, 4.32, -7.98], ["Zr", -15.15, 5.46, -5.3], ["Zr", -13.96, 2.23, -5.32], ["Zr", -15.17, 1.01, -2.67], ["Zr", -13.97, -2.2, -2.66], ["Zr", -15.2, -0.97, 0.0], ["Zr", -13.97, -4.23, -0.01], ["Zr", -11.9, 4.27, -5.29], ["Zr", -10.71, 1.04, -5.3], ["Zr", -11.92, 2.24, -2.65], ["Zr", -10.72, -1.0, -2.64], ["Zr", -8.66, 7.47, -8.02], ["Zr", -7.49, 4.31, -7.99], ["Zr", -8.66, 5.49, -5.33], ["Zr", -7.47, 2.26, -5.3], ["Zr", -11.91, -2.2, 0.01], ["Zr", -10.71, -5.44, -0.01], ["Zr", -11.92, -4.24, 2.65], ["Zr", -17.19, 5.47, -2.69], ["Zr", -8.67, 1.04, -2.65], ["Zr", -7.46, -2.21, -2.64], ["Zr", -8.68, -0.98, 0.03], ["Zr", -7.45, -4.21, 0.03], ["Zr", -5.46, 4.33, -5.32], ["Zr", -4.26, 1.03, -5.32], ["Zr", -5.48, 2.25, -2.66], ["Zr", -4.25, -1.01, -2.64], ["Zr", -2.22, 1.03, -2.69], ["Zr", -7.47, 10.71, -8.01], ["Zr", -2.19, -1.02, -0.05], ["Zr", -7.5, 8.7, -5.35], ["Zr", -15.13, 7.51, -2.63], ["Zr", -13.94, 4.28, -2.65], ["Zr", -18.4, -4.27, -13.31], ["Zr", -13.99, 2.25, -0.02], ["Zr", -5.37, -2.2, -0.01], ["Zr", -10.67, 7.55, -5.3], ["Zr", -11.85, 8.7, -2.63], ["Zr", -10.68, 5.53, -2.65], ["Zr", -15.1, -5.44, -13.28], ["Zr", -10.72, 1.11, 0.01], ["Zr", -15.15, -7.46, -10.62], ["Zr", -13.94, -10.67, -10.63], ["Zr", -8.61, 7.55, -2.63], ["Zr", -7.46, 4.36, -2.64], ["Zr", -11.87, -4.24, -13.26], ["Zr", -7.5, 2.27, 0.01], ["Zr", -18.4, 4.24, -0.07], ["Zr", -17.23, 1.09, -0.01], ["Zr", -8.69, -1.02, -15.92], ["Zr", -4.31, 5.51, -2.65], ["Zr", -11.91, -8.62, -10.62], ["Zr", -10.69, -11.91, -10.61], ["Zr", -11.92, -10.7, -7.96], ["Zr", -17.16, -0.99, -13.28], ["Zr", -8.66, -5.39, -13.26], ["Zr", -4.22, 1.06, 0.0], ["Zr", -8.64, -7.44, -10.63], ["Zr", -7.43, -10.73, -10.61], ["Zr", -18.41, -8.63, -10.64], ["Zr", -13.97, -2.19, 2.64], ["Zr", -5.5, -4.26, -13.33], ["Zr", -4.3, -7.49, -13.34], ["Zr", -15.18, -11.94, -7.99], ["Zr", -20.46, -2.23, -13.31], ["Zr", -21.66, -1.06, -10.66], ["Zr", -20.47, -4.3, -10.65]]}, "run_times": ["relaxations with the learned potential PET-MAD, and not DFT, 4 runs (197 to 210 atoms): 18 to 58 s each on 4 vCPUs (AMD EPYC, Intel Xeon).", "PBEsol relaxation, in VASP, 8 runs (197 to 210 atoms): 922 to 4,917 s each on 32 vCPUs (AMD EPYC, Intel Xeon).", "r²SCAN single point with optical matrix elements, in VASP, 6 runs (197 to 210 atoms): 3,179 to 9,095 s each on 32 vCPUs (AMD EPYC).", "PBEsol single point with optical matrix elements, in VASP, 6 runs (197 to 210 atoms): 2,322 to 4,297 s each on 32 vCPUs (AMD EPYC, Intel Xeon).", "LDA single point with optical matrix elements, in VASP, 6 runs (197 to 210 atoms): 2,732 to 4,852 s each on 32 vCPUs (AMD EPYC, Intel Xeon)."]}